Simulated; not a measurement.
{"formula": "TaNb6Pt", "space_group": "Pm-3", "property": "relaxed structure and formation energy", "method": {"name": "r²SCAN", "program": "dft", "known_error": "On alloys and other crystals with few anions or none in our tests, it missed measured formation enthalpies by 0.05 eV per atom and volumes by 1.5% on average. Its competing phases and elements may have used any of our builds. Put on one zero, their energies agreed within 0.13 meV per atom in nine of ten, but about one magnetic run in fifty ended in another state."}, "notes": ["A learned potential took the relaxation's first steps, and DFT finished it. No distortion of lower symmetry was looked for, except any that an order of spins or orbitals brings, so the crystal may be unstable against one.", "The values with spin–orbit coupling rest on a further run, with no atom moved. All the others leave it out.", "The hull is built from a list of measured and predicted phases of these elements, in the same method. Most of those were relaxed by a learned potential and then loosely by DFT, which in a few left the potential's cell as it was.", "In our tests the cohesive energies of 22 transition metals missed by 0.4 eV per atom on average, and a compound carries its elements' errors in proportion.", "The states at the Fermi level are averaged over about 0.1 eV.", "The formation energy is relative to bcc Ta, bcc Nb and fcc Pt."], "caution": "Some of these results are doubtful; see the notes after them.", "structure": {"cell": {"a": 5.226}, "sites": [["Ta", "1a", 0, 0, 0], ["Nb", "6f", 0.2505, 0, 0.5], ["Pt", "1b", 0.5, 0.5, 0.5]], "relaxed_in": "r²SCAN", "before_relaxation": {"source": "a calculated one from the Alexandria database", "space_group": "Pm-3", "cell": {"a": 5.25}, "sites": [["Ta", "1a", 0, 0, 0], ["Nb", "6f", 0.2504, 0, 0.5], ["Pt", "1b", 0.5, 0.5, 0.5]]}}, "values": {"formation_energy_eV_per_atom": -0.234, "energy_above_hull_meV_per_atom": 19, "cohesive_energy_eV_per_atom": 6.76, "band_gap_eV": 0.0, "states_at_fermi_level_per_eV_per_atom": 1.23, "unenhanced_sommerfeld_coefficient_mJ_per_K2_per_mol_of_atoms": 2.9, "density_g_per_cm3": 10.86, "volume_Å3_per_atom": 17.84, "magnetic_order": "none", "formation_energy_with_spin_orbit_eV_per_atom": -0.242, "band_gap_with_spin_orbit_eV": 0.0, "states_at_fermi_level_with_spin_orbit_per_eV_per_atom": 1.22, "dimensions_of_bonding": 3, "is_polar": false, "nearest_neighbours_Å": {"Nb–Nb": 2.61, "Nb–Pt": 2.92, "Ta–Nb": 2.92}, "neighbours": {"Ta": "12 Nb at 2.92 Å [icosahedron]", "Nb": "10 Nb (1 at 2.61, 1 at 2.62 and 8 at 3.20 Å), 2 Pt at 2.92 Å and 2 Ta at 2.92 Å", "Pt": "12 Nb at 2.92 Å [icosahedron]"}, "lowest_mixture_of_other_formulas": [{"formula": "Nb7Pt", "space_group": "F4_132", "share_of_atoms": 0.756, "formation_energy_eV_per_atom": -0.252, "structure_is_from": "our own calculations"}, {"formula": "Ta4Nb4Pt", "space_group": "I4/mmm", "share_of_atoms": 0.2, "formation_energy_eV_per_atom": -0.23, "structure_is_by_analogy": true}, {"formula": "Ta13Pt3", "space_group": "Pmmm", "share_of_atoms": 0.044, "formation_energy_eV_per_atom": -0.381, "structure_is_from": "our own calculations"}], "energy_above_that_mixture_meV_per_atom": 19}, "notes_on_the_results": {"notes": ["Learned potentials relaxed some other structures of this formula and put them higher, and DFT didn't calculate them, so one may still be lower. The nearest is in space group Amm2, and is estimated to lie about 30 meV per atom higher.", "The relaxed crystal is itself among the listed phases, one from Alexandria.", "No lower state came from starting with parallel or opposed spins."]}, "run_times": {"relaxation_and_ground_state": ["The learned potential PET-MAD, first guess at the structure, which DFT may not use (8 atoms): 8 s on 4 vCPUs (AMD EPYC).", "r²SCAN single point, 10 runs (8 atoms): from 7 s (250 k-points, light settings) to 35 s (250 k-points, spin-polarised, light settings) on 4 vCPUs (Intel Xeon), summing to 2.7 min.", "r²SCAN single point (16 atoms, 5×5×5 k-mesh, spin-polarised, light settings): 16 s on 16 vCPUs (Intel Xeon).", "r²SCAN relaxation (8 atoms, 250 k-points, 4 steps): 14 s on 4 vCPUs (Intel Xeon).", "r²SCAN single point with band energies (8 atoms, 432 k-points, bands at 100 k-points): 23 s on 4 vCPUs (Intel Xeon).", "r²SCAN single point with density of states (8 atoms, 128 k-points, 1,024-point k-mesh for the density of states): 15 s on 4 vCPUs (Intel Xeon).", "r²SCAN+SOC single point with density of states (8 atoms, 128 k-points, 1,024-point k-mesh for the density of states): 23 s on 16 vCPUs (Intel Xeon).", "Together these used 25 vCPU-minutes."]}}